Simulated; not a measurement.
{"formula": "Pt2VGa", "space_group": "P4/mmm", "property": "plasma frequency and Fermi velocity", "method": {"name": "r²SCAN", "program": "The DFT code and BoltzTraP2 26.3.1", "known_error": "In our tests on 28 metals, its plasma frequencies missed the measured ones by 13% in the median and were mostly too high, most of all in the magnets Fe and FeSn, at 1.7 and 2.6 times the measured."}, "notes": ["BoltzTraP2 interpolated the bands from 2700 irreducible k-points. The sums over the Fermi surface are at 300 K, without spin–orbit coupling. The plasma frequency is Drude's, unscreened. All electrons are taken to have one mean free path λ, which isn't calculated. Correlations that make electrons heavier are left out.", "These are the figures of the magnetic order that is given, and can change much with that order.", "The remaining notes are on the crystal's structure and ground state.", "r²SCAN can give a metal moments that are too large, or that the real one lacks, and can choose the wrong order."], "structure": {"cell": {"a": 2.801, "c": 7.451}, "sites": [["Pt", "2g", 0, 0, 0.2585], ["V", "1c", 0.5, 0.5, 0], ["Ga", "1d", 0.5, 0.5, 0.5]], "relaxed_in": "r²SCAN", "starting_structure": "a calculated one from the Alexandria database"}, "values": {"plasma_frequency_eV": 3.18, "rms_fermi_velocity_1e5_m_per_s": 3.99, "resistivity_times_mean_free_path_1e-16_ohm_m2": 22.4, "lowest_plasma_frequency_eV": 2.39, "highest_plasma_frequency_eV": 4.34, "resistivity_times_mean_free_path_along_best_axis_1e-16_ohm_m2": 14.0, "resistivity_times_mean_free_path_along_worst_axis_1e-16_ohm_m2": 31.9}, "ground_state": {"method": "r²SCAN", "program": "dft", "energy_above_hull_meV_per_atom": 70, "magnetic_order": "antiferromagnetic"}, "notes_on_the_results": {"notes": ["The plasma frequency is 2.39 eV in the ab plane and 4.34 along c, with a root mean square of 3.18. On their own k-mesh, these sums have 0.35 states per eV and atom at the Fermi level.", "The resistivity times λ is 31.9 × 10⁻¹⁶ Ω m² in the ab plane and 14.0 along c, with a harmonic mean of 22.4."]}, "run_times": {"this_property": ["r²SCAN single point with band energies, 13 runs (8 atoms, 2,304 k-points, spin-polarised): from 11 s (bands at 75 k-points) to 64 s (bands at 320 k-points) on 16 vCPUs, summing to 6.9 min.", "BoltzTraP2, band interpolation and Boltzmann transport, 5 runs (8 atoms, 12 bands): from 9 s (75 irreducible k-points) to 1.8 min (2,700 irreducible k-points) on 4 vCPUs (AMD EPYC), summing to 2.9 min.", "Together these used 2.0 vCPU-hours."]}}